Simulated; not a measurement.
{"formula": "BaTm2Te4", "space_group": "Pnma", "property": "electric field gradients and quadrupole couplings", "method": {"name": "r²SCAN+rVV10", "program": "our DFT code", "known_error": "In our tests on 74 crystals, 83 quadrupole couplings of various elements lay typically 10% from the measured ones, and within 25% four times in five, though small ones can be far off."}, "notes": ["The gradients are for atoms at rest. Vzz is the tensor's principal value of largest size. A coupling is the size of eQVzz/h, for the isotope's tabulated quadrupole moment Q (Stone, IAEA, INDC(NDS)-0833, 2021). A site's number counts its element's sites in the structure's order.", "Spin–orbit coupling is left out, which can move the gradients at and beside Te. In our tests it moved some heavy elements' by next to nothing, and Bi's in Bi₂Se₃ by over half.", "Any hyperfine field from the 4f moments of Tm is left out.", "The remaining notes are on the crystal's structure and ground state.", "Tm is calculated as trivalent, with its 4f electrons held in the core, so their moment and levels are left out. Its PAW file is pslibrary's, regenerated with an added f projector that was set by agreement with VASP.", "Tm's empty 4f level may really lie below the conduction band, and narrow the gap.", "Without spin–orbit coupling, a narrow gap in r²SCAN+rVV10 of a compound of Sb, Te, Hg or Tl can be too wide as well as too narrow.", "With spin–orbit coupling a gap in r²SCAN+rVV10 is usually too narrow, so it needn't be nearer the real one than the gap without.", "The ground state's values with spin–orbit coupling are our DFT code's without it, plus the changes that VASP finds in r²SCAN, since our DFT code can't add it with our PAW files that hold 4f electrons in the core."], "caution": "Some of these results are doubtful; see the notes after them.", "structure": {"cell": {"a": 13.605, "b": 4.403, "c": 16.011}, "sites": [["Ba", "4c", 0.2381, 0.25, 0.1702], ["Tm", "4c", 0.0577, 0.25, 0.3903], ["Tm", "4c", 0.0815, 0.25, 0.9037], ["Te", "4c", 0.0909, 0.25, 0.5754], ["Te", "4c", 0.296, 0.25, 0.8426], ["Te", "4c", 0.3742, 0.25, 0.5286], ["Te", "4c", 0.472, 0.25, 0.2842]], "relaxed_in": "r²SCAN+rVV10", "starting_structure": "a measured one from the Crystallography Open Database"}, "values": {"sites": {"Ba": {"Vzz_1e21_V_per_m2": 1.54, "asymmetry": 0.3, "Vzz_axis": "along b", "isotope": "137Ba", "quadrupole_coupling_size_MHz": 8.78, "highest_NQR_line_MHz": 4.46}, "Tm1": {"Vzz_1e21_V_per_m2": null}, "Tm2": {"Vzz_1e21_V_per_m2": null}, "Te1": {"Vzz_1e21_V_per_m2": -3.31, "asymmetry": 0.83}, "Te2": {"Vzz_1e21_V_per_m2": -3.27, "asymmetry": 0.24}, "Te3": {"Vzz_1e21_V_per_m2": -4.23, "asymmetry": 0.14}, "Te4": {"Vzz_1e21_V_per_m2": -4.37, "asymmetry": 0.82}}}, "ground_state": {"method": "r²SCAN+rVV10", "program": "our DFT code", "energy_above_hull_meV_per_atom": 0, "magnetic_order_without_4f_moments": "none"}, "notes_on_the_results": {"notes": ["In 10²¹ V/m², Vzz comes out as −2.1 (asymmetry 0.04) at Tm1 and +0.94 (asymmetry 0.91) at Tm2. That isn't given as a value, since the 4f electrons are frozen as a round shell, which leaves out their own gradient.", "Where the asymmetry is near 1, Vzz's sign and axis say little.", "The remaining notes are on the crystal's structure and ground state.", "The ground state's band edges weren't searched for again with spin–orbit coupling, so its gap with that may be too wide."]}, "run_times": {"this_property": ["Our DFT code, r²SCAN+rVV10 single point with electric field gradients (28 atoms, 60 k-points): 40 s on 16 vCPUs (AMD EPYC)."]}}